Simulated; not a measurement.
{"formula": "Ba2YPuO6", "space_group": "C2/m", "property": "relaxed structure and formation energy", "method": {"name": "r²SCAN", "program": "dft", "known_error": "On compounds of Pa to Cm in our tests, with or without rVV10, it missed over 50 measured formation enthalpies by 0.07 to 0.08 eV per atom and 147 volumes by 2.2% on average."}, "notes": ["A learned potential took the relaxation's first steps, and DFT finished it. No distortion of lower symmetry was looked for, except any that an order of spins or orbitals brings, so the crystal may be unstable against one.", "The values with spin–orbit coupling rest on a further run, with no atom moved and the spins started along c. All the others leave it out. With Pa to Cm we haven't tested the coupling's effect on the formation energy against measurement, and it can differ much between functionals and between programs.", "The hull is built from a list of measured and predicted phases of these elements, in the same method. Most of those were relaxed by a learned potential and then loosely by DFT, which in a few left the potential's cell as it was.", "In our tests the cohesive energies of 22 transition metals missed by 0.4 eV per atom on average, and a compound carries its elements' errors in proportion.", "In our tests the cohesive energies of Th to Cm missed by up to 1 eV per atom.", "The density takes Pu's mass number as 244.", "A label such as O1 counts that element's sites, in the structure's order.", "The formation energy is relative to bcc Ba, hcp Y (ferromagnetic in r²SCAN, unlike the real metal; the moments lower that metal by about 40 meV per Y atom), distorted δ-Pu (not its usual form, antiferromagnetic in r²SCAN, unlike the real metal) and O₂ molecules.", "A partly filled 5f shell has several states in r²SCAN, and a calculation can end in one that is up to 0.1 eV per atom above the lowest, with another gap and another ranking of the magnetic orders. An order of the 5f electrons can distort a crystal far more here than it really does: in our tests it strained a cubic one by 3.5%.", "The moments on plutonium are the spins alone, without the orbital moment, which opposes the spin and is usually as large or larger. The real moments on plutonium, and their order, may be quite different, or they may vanish.", "Plutonium has no stable isotope, so this crystal is radioactive.", "Its gap is called direct or indirect in the zone of the magnetic cell, which is twice as large as the crystal's primitive cell and folds its bands. r²SCAN puts the filled 5f levels of plutonium too high and the empty ones too low, so the real gap may be much wider than r²SCAN's, as it was by 1.5 to 2 eV in our tests of three dioxides.", "r²SCAN can choose the wrong magnetic order, or give one to a crystal that really has none."], "caution": "Some of these results are doubtful; see the notes after them.", "structure": {"cell": {"a": 10.597, "b": 6.119, "c": 6.168, "beta": 125.54}, "sites": [["Ba", "4i", 0.25, 0, 0.7442], ["Y", "2a", 0, 0, 0], ["Pu", "2d", 0, 0.5, 0.5], ["O", "4i", 0.2572, 0, 0.1891], ["O", "8j", 0.0372, 0.2557, 0.294]], "relaxed_in": "r²SCAN", "before_relaxation": {"source": "a calculated one from the Alexandria database", "space_group": "I4/m", "cell": {"a": 6.147, "c": 8.827}, "sites": [["Ba", "4d", 0, 0.5, 0.25], ["Y", "2a", 0, 0, 0], ["Pu", "2b", 0, 0, 0.5], ["O", "4e", 0, 0, 0.2568], ["O", "8h", 0.2103, 0.3044, 0]]}}, "values": {"formation_energy_eV_per_atom": -3.374, "energy_above_hull_meV_per_atom": 0, "cohesive_energy_eV_per_atom": 6.22, "band_gap_eV": 1.34, "gap_is_direct": true, "least_direct_gap_eV": 1.34, "density_g_per_cm3": 7.18, "volume_Å3_per_atom": 16.27, "magnetic_order": "antiferromagnetic", "kind_of_order_is_decided_in_this_method": true, "net_moment_μB_per_formula_unit": 0.0, "formation_energy_with_spin_orbit_eV_per_atom": -3.411, "band_gap_with_spin_orbit_eV": 1.36, "dimensions_of_bonding": 3, "is_polar": false, "nearest_neighbours_Å": {"Pu–O": 2.14, "Y–O": 2.25, "Ba–O": 2.7}, "neighbours": {"Ba": "11 O at 2.70 to 3.32 Å [1 more O at 3.47 Å]", "Y": "6 O (4 at 2.25 and 2 at 2.26 Å) [YO₆ octahedron]", "Pu": "6 O at 2.14 Å [PuO₆ octahedron]", "O1": "1 Pu at 2.14 Å, 1 Y at 2.26 Å and 3 Ba (1 at 2.70 and 2 at 3.09 Å)", "O2": "1 Pu at 2.14 Å, 1 Y at 2.25 Å and 4 Ba (2 at 2.82 to 2.83 and 2 at 3.31 to 3.32 Å)"}, "shortest_distances_of_other_pairs_Å": {"Ba–Pu": 3.73, "Ba–Y": 3.73}, "lowest_mixture_of_other_formulas": [{"formula": "Ba3PuO6", "space_group": "P2_1/c", "share_of_atoms": 0.5, "formation_energy_eV_per_atom": -3.014, "structure_is_by_analogy": true}, {"formula": "Y2O3", "space_group": "Ia-3", "share_of_atoms": 0.25, "formation_energy_eV_per_atom": -3.871, "structure_is_from": "the Materials Project"}, {"formula": "BaPuO3", "space_group": "Pnma", "share_of_atoms": 0.25, "formation_energy_eV_per_atom": -3.34, "structure_is_from": "the Materials Project"}], "energy_above_that_mixture_meV_per_atom": -64}, "notes_on_the_results": {"notes": ["The crystal's relaxation began in space group I4/m with 10 atoms in the primitive cell, and didn't keep that symmetry.", "Through its 11 O, Ba shares faces with 4 Ba, 3 Y and 3 Pu, edges with 2 Ba, 1 Y and 1 Pu, and corners with 10 Ba. Through its 6 O, Y shares faces with 6 Ba, edges with 2 Ba, and corners with 6 Pu. Through its 6 O, Pu shares faces with 6 Ba, edges with 2 Ba, and corners with 6 Y.", "Another structure of this formula, one from Alexandria in space group I4/m, lies 1 meV per atom above the crystal, which counts as a tie, and has nearly the same volume."]}, "run_times": {"relaxation_and_ground_state": ["The learned potential PET-OMat, first guess at the structure, which DFT may not use (10 atoms): 10 s on 4 vCPUs (AMD EPYC).", "r²SCAN single point, 8 runs: from 12 s (10 atoms, 5×5×5 k-mesh, light settings) to 1.9 min (20 atoms, 64 k-points, spin-polarised, light settings) on 4 vCPUs (Intel Xeon), summing to 5.8 min.", "r²SCAN single point, 9 runs (spin-polarised): from 14 s (10 atoms, 4×4×4 k-mesh) to 6.5 min (20 atoms, 64 k-points, light settings) on 16 vCPUs, summing to 15 min.", "r²SCAN relaxation, 6 runs (spin-polarised): from 42 s (10 atoms, 6×6×6 k-mesh, 7 steps) to 18 min (20 atoms, 32 k-points, 8 steps) on 16 vCPUs (Intel Xeon), summing to 44 min.", "r²SCAN relaxation, with its SCF unconverged (20 atoms, 32 k-points, spin-polarised): 2.9 min on 16 vCPUs (Intel Xeon).", "r²SCAN single point with band energies, 3 runs (20 atoms, spin-polarised): from 58 s (24 k-points, bands at 10 k-points) to 4.0 min (108 k-points, bands at 133 k-points) on 16 vCPUs (Intel Xeon), summing to 7.1 min.", "r²SCAN+SOC single point with band energies (20 atoms, 24 k-points, bands at 10 k-points): 16 min on 16 vCPUs (Intel Xeon).", "Together these used 23 vCPU-hours."]}}